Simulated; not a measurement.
{"formula": "Mg4Pd3Ga", "space_group": "P4/mmm", "property": "electric field gradients and quadrupole couplings", "method": {"name": "r²SCAN", "program": "our DFT code", "known_error": "In our tests on 74 crystals, 83 quadrupole couplings of various elements lay typically 10% from the measured ones, and within 25% four times in five, though small ones can be far off."}, "notes": ["The gradients are for atoms at rest. Vzz is the tensor's principal value of largest size. A coupling is the size of eQVzz/h, for the isotope's tabulated quadrupole moment Q (Stone, IAEA, INDC(NDS)-0833, 2021). A site's number counts its element's sites in the structure's order."], "caution": "Some of these results are doubtful; see the notes after them.", "values": {"sites": {"Mg1": {"Vzz_1e21_V_per_m2": -0.05, "asymmetry": 0.0, "isotope": "25Mg", "quadrupole_coupling_size_MHz": 0.257, "highest_NQR_line_MHz": 0.077}, "Mg2": {"Vzz_1e21_V_per_m2": 0.11, "asymmetry": 0.0, "isotope": "25Mg", "quadrupole_coupling_size_MHz": 0.537, "highest_NQR_line_MHz": 0.161}, "Pd1": {"Vzz_1e21_V_per_m2": -0.57, "asymmetry": 0.0, "isotope": "105Pd", "quadrupole_coupling_size_MHz": 9.04, "highest_NQR_line_MHz": 2.71}, "Pd2": {"Vzz_1e21_V_per_m2": 0.47, "asymmetry": 0.0, "isotope": "105Pd", "quadrupole_coupling_size_MHz": 7.51, "highest_NQR_line_MHz": 2.25}, "Ga": {"Vzz_1e21_V_per_m2": -0.73, "asymmetry": 0.0, "Vzz_axis": "along c", "isotope": "69Ga", "quadrupole_coupling_size_MHz": 3.02, "highest_NQR_line_MHz": 1.51}}}, "structure": {"cell": {"a": 3.195, "c": 12.773}, "sites": [["Mg", "2g", 0, 0, 0.1212], ["Mg", "2g", 0, 0, 0.3621], ["Pd", "1c", 0.5, 0.5, 0], ["Pd", "2h", 0.5, 0.5, 0.2443], ["Ga", "1d", 0.5, 0.5, 0.5]], "relaxed_in": "r²SCAN", "starting_structure": "a calculated one from the Alexandria database"}, "ground_state": {"method": "r²SCAN", "program": "our DFT code", "energy_above_hull_meV_per_atom": 44, "magnetic_order": "none"}, "notes_on_the_results": {"notes": ["At Ga, a coarser mesh of k-points changes the gradient by 15%.", "By Löwdin's projections, Ga's p orbital along the axis of Vzz holds 1.09 electrons, and the two across it 0.91 each on average. These counts move charge from anions to cations, so they compare only between sites with like neighbours, and to about 0.03 electron. In our tests an imbalance of under 0.2 electron followed the gradient poorly.", "The gradient at Pd1 and Pd2 is what is left of large parts that cancel. In our repeats of gradients over 0.3 × 10²¹ V/m² that passed our other checks, our DFT code's and VASP's sizes differed by over a quarter at 3 of 36 sites of Pd and 12 of 55 of Pt.", "At Mg1, Mg2, Pd1 and Pd2, a coarser mesh of k-points may change the gradient by up to a quarter, or by 0.04 × 10²¹ V/m² where it is small."]}, "run_times": {"this_property": ["Our DFT code, r²SCAN single point with electric field gradients (8 atoms, 3,240 k-points): 14 s on 16 vCPUs (AMD EPYC).", "Our DFT code, r²SCAN single point with electric field gradients (8 atoms, 1,452 k-points): 21 s on 4 vCPUs (AMD EPYC).", "Our DFT code, r²SCAN single point (8 atoms, 676 k-points): 20 s on 4 vCPUs (AMD EPYC).", "Together these used 6.5 vCPU-minutes."]}}